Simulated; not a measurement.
{"formula": "GeTa2O6", "space_group": "Cc", "property": "electric field gradients and quadrupole couplings", "method": {"name": "r²SCAN", "program": "dft", "known_error": "In our tests on 74 crystals, 83 quadrupole couplings of various elements lay typically 10% from the measured ones, and within 25% four times in five, though small ones can be far off."}, "notes": ["The gradients are for atoms at rest. Vzz is the tensor's principal value of largest size. A coupling is the size of eQVzz/h, for the isotope's tabulated quadrupole moment Q (Stone, IAEA, INDC(NDS)-0833, 2021). A site's number counts its element's sites in the structure's order.", "Spin–orbit coupling is left out, which can move the gradients at and beside Ta. In our tests it moved some heavy elements' by next to nothing, and Bi's in Bi₂Se₃ by over half.", "The remaining notes are on the crystal's structure and ground state.", "The gap in r²SCAN is typically 20 to 30% too narrow, by our tests."], "caution": "Some of these results are doubtful; see the notes after them.", "structure": {"cell": {"a": 16.899, "b": 4.856, "c": 5.547, "beta": 90.03}, "sites": [["Ge", "4a", 0, 0.1913, 0], ["Ta", "4a", 0.1637, 0.2474, 0.3717], ["Ta", "4a", 0.3269, 0.2544, 0.034], ["O", "4a", 0.0618, 0.0776, 0.299], ["O", "4a", 0.1348, 0.4577, 0.6353], ["O", "4a", 0.2104, 0.0628, 0.0494], ["O", "4a", 0.2739, 0.4359, 0.3448], ["O", "4a", 0.3503, 0.0441, 0.7606], ["O", "4a", 0.4235, 0.4245, 0.0806]], "relaxed_in": "r²SCAN", "starting_structure": "a guess, made by putting other elements into another crystal's structure, and relaxing or resizing it with learned potentials"}, "values": {"sites": {"Ge": {"Vzz_1e21_V_per_m2": -16.7, "asymmetry": 0.27, "isotope": "73Ge", "quadrupole_coupling_size_MHz": 79.1, "highest_NQR_line_MHz": 13.1}, "Ta1": {"Vzz_1e21_V_per_m2": 12.8, "asymmetry": 0.19, "isotope": "181Ta", "quadrupole_coupling_size_MHz": 982, "highest_NQR_line_MHz": 210}, "Ta2": {"Vzz_1e21_V_per_m2": -7.03, "asymmetry": 0.81, "isotope": "181Ta", "quadrupole_coupling_size_MHz": 539, "highest_NQR_line_MHz": 107}, "O1": {"Vzz_1e21_V_per_m2": -6.03, "asymmetry": 0.63, "Vzz_axis": "at 83° to its shortest bond (to Ta)", "isotope": "17O", "quadrupole_coupling_size_MHz": 3.73, "highest_NQR_line_MHz": 1.05}, "O2": {"Vzz_1e21_V_per_m2": 1.51, "asymmetry": 0.31, "Vzz_axis": "towards a neighbouring Ta", "isotope": "17O", "quadrupole_coupling_size_MHz": 0.933, "highest_NQR_line_MHz": 0.275}, "O3": {"Vzz_1e21_V_per_m2": -3.52, "asymmetry": 0.45, "Vzz_axis": "at 83° to its shortest bond (to Ta)", "isotope": "17O", "quadrupole_coupling_size_MHz": 2.18, "highest_NQR_line_MHz": 0.63}, "O4": {"Vzz_1e21_V_per_m2": -4.27, "asymmetry": 0.61, "Vzz_axis": "at 87° to its shortest bond (to Ta)", "isotope": "17O", "quadrupole_coupling_size_MHz": 2.65, "highest_NQR_line_MHz": 0.747}, "O5": {"Vzz_1e21_V_per_m2": 1.96, "asymmetry": 0.11, "Vzz_axis": "towards a neighbouring Ta", "isotope": "17O", "quadrupole_coupling_size_MHz": 1.21, "highest_NQR_line_MHz": 0.363}, "O6": {"Vzz_1e21_V_per_m2": 4.94, "asymmetry": 0.19, "Vzz_axis": "towards a neighbouring Ge", "isotope": "17O", "quadrupole_coupling_size_MHz": 3.06, "highest_NQR_line_MHz": 0.911}}}, "ground_state": {"method": "r²SCAN", "program": "dft", "energy_above_hull_meV_per_atom": 18, "magnetic_order": "none"}, "notes_on_the_results": {"notes": ["By Löwdin's projections, O1's p orbital along the axis of Vzz holds 1.76 electrons, and the two across it 1.59 each on average; O4's p orbital along the axis of Vzz holds 1.73 electrons, and the two across it 1.65 each on average; O6's p orbital along the axis of Vzz holds 1.54 electrons, and the two across it 1.69 each on average. These counts move charge from anions to cations, so they compare only between sites with like neighbours, and to about 0.03 electron. So small an imbalance says little about the gradient.", "Where the asymmetry is near 1, Vzz's sign and axis say little."]}, "run_times": {"this_property": ["r²SCAN single point with electric field gradients (18 atoms, 192 k-points): 7 s on 16 vCPUs (AMD EPYC).", "r²SCAN single point (18 atoms, 192 k-points): 9 s on 16 vCPUs (AMD EPYC).", "Together these used 4.3 vCPU-minutes."]}}